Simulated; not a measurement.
{"formula": "CaZr2TeO8", "space_group": "Cmmm", "property": "point defect", "of": {"defect": "F on O's site", "site": ["O", "4i", 0, 0.3204, 0]}, "method": {"name": "HSE06 supercell at one k-point, with the atoms held where r²SCAN left them after a search in PBEsol, and corrected for its size", "program": "VASP 6.6.1, with our DFT code for the band gap and the permittivities, and pydefect 0.10.1 for the correction"}, "notes": ["VASP then ran HSE06 on four of the defect's structures and on the perfect cell, with the atoms held. Those are the states that were stable in r²SCAN or might become so, and the hybrid hasn't tested any other charge. The valence-band top is the perfect cell's highest level, moved by r²SCAN's step from its k-point to the true top, and the gap of 3.9 eV is HSE06's by our DFT code. These values leave out spin–orbit coupling, which hardly changes the ground state's gap.", "Only the nearest neighbours are listed, so longer bonds may be left out.", "The remaining notes are on the crystal's structure and ground state.", "The gap in r²SCAN is typically 20 to 30% too narrow, by our tests."], "caution": "Some of these results are doubtful; see the notes after them.", "structure": {"cell": {"a": 6.759, "b": 6.889, "c": 6.605}, "sites": [["Ca", "2a", 0, 0, 0], ["Zr", "4l", 0, 0.5, 0.2442], ["Te", "2d", 0, 0, 0.5], ["O", "4i", 0, 0.3204, 0], ["O", "4j", 0, 0.285, 0.5], ["O", "8o", 0.195, 0, 0.2894]], "relaxed_in": "r²SCAN", "starting_structure": "a calculated one from the Alexandria database"}, "values": {"host_band_gap_eV": 3.94, "stable_charges": null, "transition_levels": [{"charges": "+1/-1", "above_valence_band_eV": null, "below_conduction_band_eV": null}]}, "ground_state": {"method": "r²SCAN", "program": "our DFT code", "energy_above_hull_meV_per_atom": 63, "magnetic_order": "none"}, "notes_on_the_results": {"notes": ["Charges from +1 to −1 were calculated, in a supercell of 48 atoms whose images lie 9.5 Å apart. There, at one mean-value k-point, away from Γ, VASP relaxed 13 defect structures with PBEsol, and then, with r²SCAN, the best at each charge that the defect held. A relaxation stops, often at its first step in the second functional, once it is predicted to gain under 4 meV more in the first or 8 meV in the second, and that gain is counted. One that runs out of steps may have up to 50 meV left. The size correction (after Kumagai and Oba) uses a static permittivity of 15.9 to 19.2 by axis. Of three sites it is on the one that is lowest at a charge of +1, by 0.41 and 0.64 eV in PBEsol. Its other charges were started only there, and on another site its levels may differ.", "As the Fermi level rises through the gap, the defect's charge seems to go from +1 to −1. (+1/−1) isn't settled: at a charge of 0, the study in r²SCAN, with self-interaction taken out, traps its electron, and the hybrid binds it less than that study does, and by under 0.6 eV if at all, on a structure from that study. Whatever that state's energy, the charges +1 and −1 cross 3.16 eV above the valence-band top and 0.78 eV below the conduction-band bottom, so the donor level is at least that deep. The charge of −1 may not be stable at all, since the state at a charge of 0 may lie lower.", "Counting from the valence-band top, the study from r²SCAN's energies, in the same gap, has (+1/0) at 3.11 eV; (0/−1) unsettled at 3.40 eV. That study's energy at a charge of 0 isn't plain r²SCAN's, whose self-interaction tends to spread a carrier. The trapped electron's energy is taken from its orbital, as calculated in the same structure without that carrier. Not all of that study's levels are settled.", "At a charge of +1, it has 1 Ca at 2.22 Å, 2 Zr at 2.25 Å and 1 O at 2.42 Å, where O had 2 Zr at 2.03 Å, 1 Ca at 2.21 Å and 1 O at 2.48 Å. At a charge of −1, it has 1 Ca at 2.22 Å, 2 Zr at 2.25 Å and 1 O at 2.43 Å, where O had 2 Zr at 2.03 Å, 1 Ca at 2.21 Å and 1 O at 2.48 Å.", "With self-interaction taken out, the study in r²SCAN traps an electron 0.83 eV from the conduction-band bottom, at a charge of 0. Methods can differ by half an eV or more on such a carrier, even on one structure.", "These further numbers aren't settled. A state at a charge of 0 isn't counted, since a carrier is bound less than in r²SCAN with its self-interaction taken out. If it is counted, then by HSE06's own states, at +1, 0 and −1, the metastable (+1/0) lies 0.47 eV below the conduction-band bottom.", "HSE06 often makes so wide a gap too narrow, by a few tenths of an eV or, in the widest, by over 2 eV, so levels may lie further from one edge or both than is given, and one just inside the true gap may be missed."], "on_the_method": {"known_error": "Twenty donors' levels were 0.13 eV from measured ones on average, but the eight deeper than 0.1 eV were 0.3 off and the worst 1.2."}}, "run_times": {"this_property": ["Our DFT code, r²SCAN single point (12 atoms, 72 k-points): 8 s on 4 vCPUs (Intel Xeon).", "Our DFT code, HSE06 single point (12 atoms, 64 k-points): 36 s on 16 vCPUs (Intel Xeon).", "Our DFT code, r²SCAN single point with band energies (12 atoms, 108 k-points, bands at 4 k-points): 10 s on 4 vCPUs (Intel Xeon).", "Our DFT code, r²SCAN DFPT Γ-point phonons, permittivity and Born charges with their ground state (12 atoms, 72 k-points, further k-points of its own for the field's response): 27 s on 16 vCPUs (AMD EPYC).", "pydefect, finite-size charge corrections, 17 runs: 2 to 3 s each on 4 vCPUs (AMD EPYC), summing to 41 s.", "Its runs, timed or not, include those on the perfect crystal, and the semilocal search for the defect's structures."]}}